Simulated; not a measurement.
{"formula": "GdMgAu", "space_group": "P-62m", "property": "magnetic ground state among collinear orders", "method": {"name": "r²SCAN", "program": "dft", "known_error": "On compounds whose moments are Gd's in our tests, it told rightly whether a magnet has a net moment or is an antiferromagnet in 74 of 88, and gave a net moment to 14 of the 68 antiferromagnets. Its competing phases and elements may have used one too. Put on one zero, their energies agreed within 0.13 meV per atom in nine of ten, but about one magnetic run in fifty ended in another state."}, "notes": ["The moments are spins alone, and a site's is that within a sphere whose radius is about 0.4 of its atom's shortest bond.", "The values with spin–orbit coupling rest on a further run, with no atom moved and the spins started along c. All the others leave it out.", "r²SCAN can choose the wrong magnetic order in a metal."], "caution": "Some of these results are doubtful; see the notes after them.", "structure": {"cell": {"a": 7.561, "c": 4.193}, "sites": [["Gd", "3f", 0.413, 0, 0], ["Mg", "3g", 0.7575, 0, 0.5], ["Au", "1a", 0, 0, 0], ["Au", "2d", "1/3", "2/3", 0.5]], "relaxed_in": "r²SCAN", "starting_structure": "a measured one from the Crystallography Open Database"}, "values": {"magnetic_order": "antiferromagnetic", "kind_of_order_is_decided_in_this_method": false, "net_moment_μB_per_formula_unit": 0.0, "site_moments_μB": {"Gd": [7.24, -7.24, 7.17, -7.17]}, "with_spin_orbit": {"sizes_of_spin_moments_μB": {"Gd": 7.15}}, "without_it_on_the_same_k_points": {"sizes_of_spin_moments_μB": {"Gd": 7.2}}, "list_of_orders": [{"order": "spins opposed in 2/3 of the Gd–Gd pairs at 3.99 Å, all at 4.13 Å and 2/3 at 5.43 Å", "energy_meV_per_magnetic_atom": -2.9}, {"order": "the ground state's order (spins opposed in 1/3 of the Gd–Gd pairs at 3.99 Å, all at 4.13 Å and 2/3 at 5.43 Å)", "energy_meV_per_magnetic_atom": -2.8}, {"order": "spins opposed in 2/3 of the Gd–Gd pairs at 3.99 Å, all at 4.13 Å and none at 5.43 Å", "energy_meV_per_magnetic_atom": -1.0}, {"order": "spins opposed in 2/3 of the Gd–Gd pairs at 3.99 Å, none at 4.13 Å and 2/3 at 5.43 Å", "energy_meV_per_magnetic_atom": -0.4}, {"order": "parallel spins", "energy_meV_per_magnetic_atom": 0}]}, "measured": ["The measured magnetic order is antiferromagnetic, perhaps canted at the lowest temperatures, by magnetisation and heat capacity, on a polycrystal (Hartmann et al., arXiv:cond-mat/0508528, 2005).", "A real order can be non-collinear, or repeat over a longer distance than any of the few arrangements that are calculated."], "ground_state": {"method": "r²SCAN", "program": "dft", "energy_above_hull_meV_per_atom": 0}, "notes_on_the_results": {"notes": ["By their coarse meshes of k-points, the list's energies can be several meV off.", "The magnetic order is undecided, since the lowest states are too close to rank with confidence. One of them has a net moment of 7.8 μB per formula unit, and the values are for another. Spins are opposed in 1/3 of the Gd–Gd pairs at 3.95 Å and in all at 4.19 Å.", "This is the lowest state found from nine collinear starts. The list's distances and energies, per Gd, are from rougher runs with fewer k-points, on the structure relaxed from parallel spins. With the two compared states relaxed and with the full k-points, this state lies 2.1 meV per Gd below parallel spins. The order that is lowest in the list has no final run to set against this one, so the pattern of the opposed spins is in doubt. The list leaves out further states, from +8.7 up.", "By our own fit to the orders' energies, the couplings compete. So a non-collinear order, which this search leaves out, is likely to be lower.", "In its magnetic order, a distortion strains the crystal by up to 0.3% and shifts atoms by up to 0.02 Å, which is averaged out in the structure that is given."]}}